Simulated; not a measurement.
{"series": "Oxygen vacancies in amorphous In₂O₃ in cells of two sizes", "what_changes": "the cells' size, and with it the glass itself, which quenches about 3% denser in the smaller cells. So the differences needn't be those of one glass in two sizes, and it's unknown which is nearer the bulk. They were also quenched by different versions of the learned potential", "about": "These values are gathered from the members' own records, and the series may have further members that aren't given here. A pair of members is compared in the methods that have both. The methods disagree on it if two put it in opposite orders, each by more than any stated margin, and it's otherwise too close to tell if one is within that margin. Signs are counted likewise. A percentage is null where the mean size is within the margin. Agreement between methods doesn't show that they're right.", "quantities": [{"quantity": "the share of sites that aren't at charge +2 with the Fermi level at the conduction edge, before any hop, in %", "methods_and_checks": [{"for": ["In₂O₃, in cells of 150 atoms, cooled at 30 K/ps"], "about": "Plane-wave PAW DFT, in periodic amorphous cells of 52 to 72 metal atoms that a learned potential quenched and r²SCAN relaxed. r²SCAN found the structures, and the hybrids are single points there. DD-PBE0 has 1/ε∞ of exact exchange, and HISS is a double range-separated hybrid. \"HSE06, relaxed\" is no single point, but has each structure converged again in HSE06. At each charge DFT relaxed starting structures about the site, and for a full shell that stayed there a learned potential proposed more. The lowest form at the site was taken, which needn't be the lowest in the cell. Where hops were searched, it then settled, step by step, into any lower minimum that it reaches with its electrons kept, either over less than 0.2 eV or, if that minimum is no hop away, by a way no higher than its lowest hop. Values are for the settled form unless they say otherwise. A vacancy lies at that O site of the perfect film which is left over when all O are matched to those by the least movement, so it can move while trapped electrons stay on some of the same metals. An ionised one often settles at another site, and its main level then includes that move. Annealing, which wasn't done, would let an ionised one find lower sites and the glass close up further about it, and so raise its levels. Where no other start held two electrons, some moved metals or an O by 1 to 3 Å to make room for them, and how fast such a form arises is unknown. A formation energy has the Fermi level at the conduction edge, counts O from ½O₂ and H from ½H₂ at rest, and has Kumagai and Oba's correction for a charge's images. A level (q/q′) is the Fermi level at which those charges tie. Levels are counted from the same method's conduction edge in the perfect cell, with its atoms at rest, so a negative one is in the gap and a positive one in the band. A site that traps nothing in r²SCAN counts as a donor in the hybrids too, in which no search was made. A random sample of defects was repeated, across some tens of amorphous oxides of In or Sn with various other cations. From each method's conduction edge, 136 levels lay on average 0.53 eV higher in r²SCAN than in the RPA with G₀W₀'s edge, and 0.38 higher in HSE06 (20 and 14% of G₀W₀'s gap). DD-PBE0's and HISS's differed from the RPA's by 2 and 4% of it (root mean squares), though their gaps are 19 and 23% wider. None of those was a one-electron level, or that of a hydroxyl's own search. Shallow forms may ionise in a larger cell. Nothing that this method gives for defects in this film has been checked against measurements. Against six measured amorphous oxides with Sn or Mg, HSE06's gaps were on average 31% too narrow, and HISS's and DD-PBE0's 12 and 15% off (root mean squares). What follows is of the same method in oxides of In, Ga and Zn alone. We found no measured thermodynamic level or formation energy of this defect in an amorphous film, so those and their trends with composition are unchecked. In crystalline ZnO, each method makes the vacancy deep, with no stable +1 charge, as is observed. Its filled level's depth there was 32% (1.0 eV) less than its absorption peak's energy in HSE06, which misses our bar of 0.8 eV, and 9 to 11% less in DD-PBE0 and HISS. With no bar set, 53 neutral vacancies' filled levels in amorphous InGaZnO₄ were compared with the mean optical depths of states in two sorts of transistor, which were put down to vacancies only by comparison with DFT. On average HSE06's were 17 and 31% too shallow, DD-PBE0's 36 and 13% too deep, and HISS's within 15%. HSE06's gap of amorphous InGaZnO₄ is 21% under measured ones, and DD-PBE0's and HISS's are 8 to 9% over."}, {"for": ["In₂O₃, in cells of 180 atoms, cooled at 30 K/ps"], "about": "Plane-wave PAW DFT, in periodic amorphous cells of about 72 metal atoms that a learned potential quenched and r²SCAN relaxed. r²SCAN found the structures, and the hybrids are single points there. DD-PBE0 has 1/ε∞ of exact exchange, and HISS is a double range-separated hybrid. \"HSE06, relaxed\" is no single point, but has each structure converged again in HSE06. At each charge DFT relaxed starting structures about the site, and for a full shell that stayed there a learned potential proposed more. The lowest form at the site was taken, which needn't be the lowest in the cell. Where hops were searched, it then settled, step by step, into any lower minimum that it reaches with its electrons kept, either over less than 0.2 eV or, if that minimum is no hop away, by a way no higher than its lowest hop. Values are for the settled form unless they say otherwise. A vacancy lies at that O site of the perfect film which is left over when all O are matched to those by the least movement, so it can move while trapped electrons stay on some of the same metals. An ionised one often settles at another site, and its main level then includes that move. Annealing, which wasn't done, would let an ionised one find lower sites and the glass close up further about it, and so raise its levels. A formation energy has the Fermi level at the conduction edge, counts O from ½O₂ and H from ½H₂ at rest, and has Kumagai and Oba's correction for a charge's images. A level (q/q′) is the Fermi level at which those charges tie. Levels are counted from the same method's conduction edge in the perfect cell, with its atoms at rest, so a negative one is in the gap and a positive one in the band. A site that traps nothing in r²SCAN counts as a donor in the hybrids too, in which no search was made. From each method's conduction edge, 29 levels lay on average 0.57 eV higher in r²SCAN than in the RPA with G₀W₀'s edge, and 0.40 higher in HSE06 (19 and 14% of G₀W₀'s gap). DD-PBE0's and HISS's differed from the RPA's by 2 and 5% of it (root mean squares), though their gaps are 17% wider. In a larger sample r²SCAN's offset from the RPA was about 60% greater in Ga₂O₃ than in In-rich films, and HSE06's 35% (from seven and eight levels), so both probably understate a fall in levels with Ga. Shallow forms may ionise in a larger cell, and are commonest in films with little Ga. We found no measured thermodynamic level or formation energy of this defect in an amorphous film, so those and their trends with composition are unchecked. In crystalline ZnO, each method makes the vacancy deep, with no stable +1 charge, as is observed. Its filled level's depth there was 32% (1.0 eV) less than its absorption peak's energy in HSE06, which misses our bar of 0.8 eV, and 9 to 11% less in DD-PBE0 and HISS. With no bar set, 53 neutral vacancies' filled levels in amorphous InGaZnO₄ were compared with the mean optical depths of states in two sorts of transistor, which were put down to vacancies only by comparison with DFT. On average HSE06's were 17 and 31% too shallow, DD-PBE0's 36 and 13% too deep, and HISS's within 15%. HSE06's gap of amorphous InGaZnO₄ is 21% under measured ones, and DD-PBE0's and HISS's are 8 to 9% over."}], "members": [{"member": "In₂O₃, in cells of 150 atoms, cooled at 30 K/ps", "note": "Of 24 sites.", "r²SCAN": 0.0, "HSE06": 0.0, "DD-PBE0": 0.0, "HISS": 0.0}, {"member": "In₂O₃, in cells of 180 atoms, cooled at 30 K/ps", "note": "Of 28 sites.", "r²SCAN": 0.0, "HSE06": 0.0, "DD-PBE0": 18.0, "HISS": 18.0}], "agreement": {"margin": 14.0, "all methods": {"on_each_member's_sign": {"agree": 0, "disagree": 0, "too_close_to_tell": 2}, "on_each_pair's_order": {"agree": 0, "disagree": 0, "too_close_to_tell": 1}}, "HSE06 against r²SCAN": {"on_each_member's_sign": {"agree": 0, "disagree": 0, "too_close_to_tell": 2}, "on_each_pair's_order": {"agree": 0, "disagree": 0, "too_close_to_tell": 1}, "mean_difference": 0.0, "mean_absolute_difference_as_percent_of_the_mean_size": null, "mean_absolute_difference_in_changes_between_members_as_percent_of_their_mean_size": null}, "DD-PBE0 against r²SCAN": {"on_each_member's_sign": {"agree": 0, "disagree": 0, "too_close_to_tell": 2}, "on_each_pair's_order": {"agree": 0, "disagree": 0, "too_close_to_tell": 1}, "mean_difference": 9.0, "mean_absolute_difference_as_percent_of_the_mean_size": null, "mean_absolute_difference_in_changes_between_members_as_percent_of_their_mean_size": null}, "HISS against r²SCAN": {"on_each_member's_sign": {"agree": 0, "disagree": 0, "too_close_to_tell": 2}, "on_each_pair's_order": {"agree": 0, "disagree": 0, "too_close_to_tell": 1}, "mean_difference": 9.0, "mean_absolute_difference_as_percent_of_the_mean_size": null, "mean_absolute_difference_in_changes_between_members_as_percent_of_their_mean_size": null}}}, {"quantity": "the mean over sites of the level (+2/0) from the conduction edge, in eV", "methods_and_checks": [{"for": ["In₂O₃, in cells of 150 atoms, cooled at 30 K/ps"], "about": "Plane-wave PAW DFT, in periodic amorphous cells of 52 to 72 metal atoms that a learned potential quenched and r²SCAN relaxed. r²SCAN found the structures, and the hybrids are single points there. DD-PBE0 has 1/ε∞ of exact exchange, and HISS is a double range-separated hybrid. \"HSE06, relaxed\" is no single point, but has each structure converged again in HSE06. At each charge DFT relaxed starting structures about the site, and for a full shell that stayed there a learned potential proposed more. The lowest form at the site was taken, which needn't be the lowest in the cell. Where hops were searched, it then settled, step by step, into any lower minimum that it reaches with its electrons kept, either over less than 0.2 eV or, if that minimum is no hop away, by a way no higher than its lowest hop. Values are for the settled form unless they say otherwise. A vacancy lies at that O site of the perfect film which is left over when all O are matched to those by the least movement, so it can move while trapped electrons stay on some of the same metals. An ionised one often settles at another site, and its main level then includes that move. Annealing, which wasn't done, would let an ionised one find lower sites and the glass close up further about it, and so raise its levels. Where no other start held two electrons, some moved metals or an O by 1 to 3 Å to make room for them, and how fast such a form arises is unknown. A formation energy has the Fermi level at the conduction edge, counts O from ½O₂ and H from ½H₂ at rest, and has Kumagai and Oba's correction for a charge's images. A level (q/q′) is the Fermi level at which those charges tie. Levels are counted from the same method's conduction edge in the perfect cell, with its atoms at rest, so a negative one is in the gap and a positive one in the band. A site that has no such form, as one that traps nothing, has no value. Two sites of a cell that give the same values, as where they lead to one form, count once. The methods share their sites, so they can agree on a difference that is only the sites' scatter, and the margin is only about one standard error of a difference. A random sample of defects was repeated, across some tens of amorphous oxides of In or Sn with various other cations. From each method's conduction edge, 136 levels lay on average 0.53 eV higher in r²SCAN than in the RPA with G₀W₀'s edge, and 0.38 higher in HSE06 (20 and 14% of G₀W₀'s gap). DD-PBE0's and HISS's differed from the RPA's by 2 and 4% of it (root mean squares), though their gaps are 19 and 23% wider. None of those was a one-electron level, or that of a hydroxyl's own search. Shallow forms may ionise in a larger cell. Nothing that this method gives for defects in this film has been checked against measurements. Against six measured amorphous oxides with Sn or Mg, HSE06's gaps were on average 31% too narrow, and HISS's and DD-PBE0's 12 and 15% off (root mean squares). What follows is of the same method in oxides of In, Ga and Zn alone. We found no measured thermodynamic level or formation energy of this defect in an amorphous film, so those and their trends with composition are unchecked. In crystalline ZnO, each method makes the vacancy deep, with no stable +1 charge, as is observed. Its filled level's depth there was 32% (1.0 eV) less than its absorption peak's energy in HSE06, which misses our bar of 0.8 eV, and 9 to 11% less in DD-PBE0 and HISS. With no bar set, 53 neutral vacancies' filled levels in amorphous InGaZnO₄ were compared with the mean optical depths of states in two sorts of transistor, which were put down to vacancies only by comparison with DFT. On average HSE06's were 17 and 31% too shallow, DD-PBE0's 36 and 13% too deep, and HISS's within 15%. HSE06's gap of amorphous InGaZnO₄ is 21% under measured ones, and DD-PBE0's and HISS's are 8 to 9% over."}, {"for": ["In₂O₃, in cells of 180 atoms, cooled at 30 K/ps"], "about": "Plane-wave PAW DFT, in periodic amorphous cells of about 72 metal atoms that a learned potential quenched and r²SCAN relaxed. r²SCAN found the structures, and the hybrids are single points there. DD-PBE0 has 1/ε∞ of exact exchange, and HISS is a double range-separated hybrid. \"HSE06, relaxed\" is no single point, but has each structure converged again in HSE06. At each charge DFT relaxed starting structures about the site, and for a full shell that stayed there a learned potential proposed more. The lowest form at the site was taken, which needn't be the lowest in the cell. Where hops were searched, it then settled, step by step, into any lower minimum that it reaches with its electrons kept, either over less than 0.2 eV or, if that minimum is no hop away, by a way no higher than its lowest hop. Values are for the settled form unless they say otherwise. A vacancy lies at that O site of the perfect film which is left over when all O are matched to those by the least movement, so it can move while trapped electrons stay on some of the same metals. An ionised one often settles at another site, and its main level then includes that move. Annealing, which wasn't done, would let an ionised one find lower sites and the glass close up further about it, and so raise its levels. A formation energy has the Fermi level at the conduction edge, counts O from ½O₂ and H from ½H₂ at rest, and has Kumagai and Oba's correction for a charge's images. A level (q/q′) is the Fermi level at which those charges tie. Levels are counted from the same method's conduction edge in the perfect cell, with its atoms at rest, so a negative one is in the gap and a positive one in the band. A site that has no such form, as one that traps nothing, has no value. Two sites of a cell that give the same values, as where they lead to one form, count once. The methods share their sites, so they can agree on a difference that is only the sites' scatter, and the margin is only about one standard error of a difference. From each method's conduction edge, 29 levels lay on average 0.57 eV higher in r²SCAN than in the RPA with G₀W₀'s edge, and 0.40 higher in HSE06 (19 and 14% of G₀W₀'s gap). DD-PBE0's and HISS's differed from the RPA's by 2 and 5% of it (root mean squares), though their gaps are 17% wider. In a larger sample r²SCAN's offset from the RPA was about 60% greater in Ga₂O₃ than in In-rich films, and HSE06's 35% (from seven and eight levels), so both probably understate a fall in levels with Ga. Shallow forms may ionise in a larger cell, and are commonest in films with little Ga. We found no measured thermodynamic level or formation energy of this defect in an amorphous film, so those and their trends with composition are unchecked. In crystalline ZnO, each method makes the vacancy deep, with no stable +1 charge, as is observed. Its filled level's depth there was 32% (1.0 eV) less than its absorption peak's energy in HSE06, which misses our bar of 0.8 eV, and 9 to 11% less in DD-PBE0 and HISS. With no bar set, 53 neutral vacancies' filled levels in amorphous InGaZnO₄ were compared with the mean optical depths of states in two sorts of transistor, which were put down to vacancies only by comparison with DFT. On average HSE06's were 17 and 31% too shallow, DD-PBE0's 36 and 13% too deep, and HISS's within 15%. HSE06's gap of amorphous InGaZnO₄ is 21% under measured ones, and DD-PBE0's and HISS's are 8 to 9% over."}], "members": [{"member": "In₂O₃, in cells of 150 atoms, cooled at 30 K/ps", "note": "Over 15 of 24 sites, with a standard error of about 0.08. It leaves out the 8 at which r²SCAN traps nothing, and so is probably too deep for the film as a whole. At 11 of those 15 sites it rests on a form that is shallow in r²SCAN, with a filled level over the conduction edge or within 0.3 eV of it, and half or more of such forms ionised in a larger cell of an In–Ga–Zn oxide.", "r²SCAN": 1.08, "HSE06": 0.94, "DD-PBE0": 0.69, "HISS": 0.64, "HSE06, relaxed": 0.91}, {"member": "In₂O₃, in cells of 180 atoms, cooled at 30 K/ps", "note": "Over 21 of 28 sites, with a standard error of about 0.07. It leaves out the 7 at which r²SCAN traps nothing, which probably lowers it. At 1 of the film's sites the form at charge 0 lies over 1 eV above another trap that its search found, and such sites raise the mean. At 15 of those 21 sites it rests on a form that is shallow in r²SCAN, with a filled level over the conduction edge or within 0.3 eV of it, and half or more of such forms ionised in a larger cell.", "r²SCAN": 0.69, "HSE06": 0.58, "DD-PBE0": 0.3, "HISS": 0.31}], "agreement": {"margin": 0.11, "all methods": {"on_each_member's_sign": {"agree": 2, "disagree": 0}, "on_each_pair's_order": {"agree": 1, "disagree": 0}}, "HSE06 against r²SCAN": {"on_each_member's_sign": {"agree": 2, "disagree": 0}, "on_each_pair's_order": {"agree": 1, "disagree": 0}, "mean_difference": -0.125, "mean_absolute_difference_as_percent_of_the_mean_size": 14.1, "mean_absolute_difference_in_changes_between_members_as_percent_of_their_mean_size": 7.7}, "DD-PBE0 against r²SCAN": {"on_each_member's_sign": {"agree": 2, "disagree": 0}, "on_each_pair's_order": {"agree": 1, "disagree": 0}, "mean_difference": -0.39, "mean_absolute_difference_as_percent_of_the_mean_size": 44.1, "mean_absolute_difference_in_changes_between_members_as_percent_of_their_mean_size": 0.0}, "HISS against r²SCAN": {"on_each_member's_sign": {"agree": 2, "disagree": 0}, "on_each_pair's_order": {"agree": 1, "disagree": 0}, "mean_difference": -0.41, "mean_absolute_difference_as_percent_of_the_mean_size": 46.3, "mean_absolute_difference_in_changes_between_members_as_percent_of_their_mean_size": 15.4}}}, {"quantity": "the mean over sites of the level (+2/0) from the conduction edge once each charge has made the most downhill of its lowest few hops, if any, in eV", "methods_and_checks": [{"for": ["In₂O₃, in cells of 150 atoms, cooled at 30 K/ps"], "about": "Plane-wave PAW DFT, in periodic amorphous cells of 52 to 72 metal atoms that a learned potential quenched and r²SCAN relaxed. r²SCAN found the structures, and the hybrids are single points there. DD-PBE0 has 1/ε∞ of exact exchange, and HISS is a double range-separated hybrid. \"HSE06, relaxed\" is no single point, but has each structure converged again in HSE06. At each charge DFT relaxed starting structures about the site, and for a full shell that stayed there a learned potential proposed more. The lowest form at the site was taken, which needn't be the lowest in the cell. Where hops were searched, it then settled, step by step, into any lower minimum that it reaches with its electrons kept, either over less than 0.2 eV or, if that minimum is no hop away, by a way no higher than its lowest hop. Values are for the settled form unless they say otherwise. A vacancy lies at that O site of the perfect film which is left over when all O are matched to those by the least movement, so it can move while trapped electrons stay on some of the same metals. An ionised one often settles at another site, and its main level then includes that move. Annealing, which wasn't done, would let an ionised one find lower sites and the glass close up further about it, and so raise its levels. Where no other start held two electrons, some moved metals or an O by 1 to 3 Å to make room for them, and how fast such a form arises is unknown. A formation energy has the Fermi level at the conduction edge, counts O from ½O₂ and H from ½H₂ at rest, and has Kumagai and Oba's correction for a charge's images. A level (q/q′) is the Fermi level at which those charges tie. Levels are counted from the same method's conduction edge in the perfect cell, with its atoms at rest, so a negative one is in the gap and a positive one in the band. A site that has no such form, as one that traps nothing, has no value. Two sites of a cell that give the same values, as where they lead to one form, count once. The methods share their sites, so they can agree on a difference that is only the sites' scatter, and the margin is only about one standard error of a difference. A random sample of defects was repeated, across some tens of amorphous oxides of In or Sn with various other cations. From each method's conduction edge, 136 levels lay on average 0.53 eV higher in r²SCAN than in the RPA with G₀W₀'s edge, and 0.38 higher in HSE06 (20 and 14% of G₀W₀'s gap). DD-PBE0's and HISS's differed from the RPA's by 2 and 4% of it (root mean squares), though their gaps are 19 and 23% wider. None of those was a one-electron level, or that of a hydroxyl's own search. Shallow forms may ionise in a larger cell. Nothing that this method gives for defects in this film has been checked against measurements. Against six measured amorphous oxides with Sn or Mg, HSE06's gaps were on average 31% too narrow, and HISS's and DD-PBE0's 12 and 15% off (root mean squares). What follows is of the same method in oxides of In, Ga and Zn alone. We found no measured thermodynamic level or formation energy of this defect in an amorphous film, so those and their trends with composition are unchecked. In crystalline ZnO, each method makes the vacancy deep, with no stable +1 charge, as is observed. Its filled level's depth there was 32% (1.0 eV) less than its absorption peak's energy in HSE06, which misses our bar of 0.8 eV, and 9 to 11% less in DD-PBE0 and HISS. With no bar set, 53 neutral vacancies' filled levels in amorphous InGaZnO₄ were compared with the mean optical depths of states in two sorts of transistor, which were put down to vacancies only by comparison with DFT. On average HSE06's were 17 and 31% too shallow, DD-PBE0's 36 and 13% too deep, and HISS's within 15%. HSE06's gap of amorphous InGaZnO₄ is 21% under measured ones, and DD-PBE0's and HISS's are 8 to 9% over."}, {"for": ["In₂O₃, in cells of 180 atoms, cooled at 30 K/ps"], "about": "Plane-wave PAW DFT, in periodic amorphous cells of about 72 metal atoms that a learned potential quenched and r²SCAN relaxed. r²SCAN found the structures, and the hybrids are single points there. DD-PBE0 has 1/ε∞ of exact exchange, and HISS is a double range-separated hybrid. \"HSE06, relaxed\" is no single point, but has each structure converged again in HSE06. At each charge DFT relaxed starting structures about the site, and for a full shell that stayed there a learned potential proposed more. The lowest form at the site was taken, which needn't be the lowest in the cell. Where hops were searched, it then settled, step by step, into any lower minimum that it reaches with its electrons kept, either over less than 0.2 eV or, if that minimum is no hop away, by a way no higher than its lowest hop. Values are for the settled form unless they say otherwise. A vacancy lies at that O site of the perfect film which is left over when all O are matched to those by the least movement, so it can move while trapped electrons stay on some of the same metals. An ionised one often settles at another site, and its main level then includes that move. Annealing, which wasn't done, would let an ionised one find lower sites and the glass close up further about it, and so raise its levels. A formation energy has the Fermi level at the conduction edge, counts O from ½O₂ and H from ½H₂ at rest, and has Kumagai and Oba's correction for a charge's images. A level (q/q′) is the Fermi level at which those charges tie. Levels are counted from the same method's conduction edge in the perfect cell, with its atoms at rest, so a negative one is in the gap and a positive one in the band. A site that has no such form, as one that traps nothing, has no value. Two sites of a cell that give the same values, as where they lead to one form, count once. The methods share their sites, so they can agree on a difference that is only the sites' scatter, and the margin is only about one standard error of a difference. From each method's conduction edge, 29 levels lay on average 0.57 eV higher in r²SCAN than in the RPA with G₀W₀'s edge, and 0.40 higher in HSE06 (19 and 14% of G₀W₀'s gap). DD-PBE0's and HISS's differed from the RPA's by 2 and 5% of it (root mean squares), though their gaps are 17% wider. In a larger sample r²SCAN's offset from the RPA was about 60% greater in Ga₂O₃ than in In-rich films, and HSE06's 35% (from seven and eight levels), so both probably understate a fall in levels with Ga. Shallow forms may ionise in a larger cell, and are commonest in films with little Ga. We found no measured thermodynamic level or formation energy of this defect in an amorphous film, so those and their trends with composition are unchecked. In crystalline ZnO, each method makes the vacancy deep, with no stable +1 charge, as is observed. Its filled level's depth there was 32% (1.0 eV) less than its absorption peak's energy in HSE06, which misses our bar of 0.8 eV, and 9 to 11% less in DD-PBE0 and HISS. With no bar set, 53 neutral vacancies' filled levels in amorphous InGaZnO₄ were compared with the mean optical depths of states in two sorts of transistor, which were put down to vacancies only by comparison with DFT. On average HSE06's were 17 and 31% too shallow, DD-PBE0's 36 and 13% too deep, and HISS's within 15%. HSE06's gap of amorphous InGaZnO₄ is 21% under measured ones, and DD-PBE0's and HISS's are 8 to 9% over."}], "members": [{"member": "In₂O₃, in cells of 150 atoms, cooled at 30 K/ps", "note": "Over 15 of 24 sites, with a standard error of about 0.05. It leaves out the 8 at which r²SCAN traps nothing, and so is probably too deep for the film as a whole. At 11 of those 15 sites it rests on a form that is shallow in r²SCAN, with a filled level over the conduction edge or within 0.3 eV of it, and half or more of such forms ionised in a larger cell of an In–Ga–Zn oxide.", "r²SCAN": 1.19, "HSE06": 1.07, "DD-PBE0": 0.81, "HISS": 0.79, "HSE06, relaxed": 1.03}, {"member": "In₂O₃, in cells of 180 atoms, cooled at 30 K/ps", "note": "Over 21 of 28 sites, with a standard error of about 0.05. It leaves out the 7 at which r²SCAN traps nothing, which probably lowers it. At 1 of the film's sites the form at charge 0 lies over 1 eV above another trap that its search found, and such sites raise the mean. At 15 of those 21 sites it rests on a form that is shallow in r²SCAN, with a filled level over the conduction edge or within 0.3 eV of it, and half or more of such forms ionised in a larger cell.", "r²SCAN": 0.91, "HSE06": 0.8, "DD-PBE0": 0.53, "HISS": 0.54}], "agreement": {"margin": 0.07, "all methods": {"on_each_member's_sign": {"agree": 2, "disagree": 0}, "on_each_pair's_order": {"agree": 1, "disagree": 0}}, "HSE06 against r²SCAN": {"on_each_member's_sign": {"agree": 2, "disagree": 0}, "on_each_pair's_order": {"agree": 1, "disagree": 0}, "mean_difference": -0.115, "mean_absolute_difference_as_percent_of_the_mean_size": 11.0, "mean_absolute_difference_in_changes_between_members_as_percent_of_their_mean_size": 3.6}, "DD-PBE0 against r²SCAN": {"on_each_member's_sign": {"agree": 2, "disagree": 0}, "on_each_pair's_order": {"agree": 1, "disagree": 0}, "mean_difference": -0.38, "mean_absolute_difference_as_percent_of_the_mean_size": 36.2, "mean_absolute_difference_in_changes_between_members_as_percent_of_their_mean_size": 0.0}, "HISS against r²SCAN": {"on_each_member's_sign": {"agree": 2, "disagree": 0}, "on_each_pair's_order": {"agree": 1, "disagree": 0}, "mean_difference": -0.385, "mean_absolute_difference_as_percent_of_the_mean_size": 36.7, "mean_absolute_difference_in_changes_between_members_as_percent_of_their_mean_size": 10.7}}}, {"quantity": "the mean over sites of the level (+2/0) from the conduction edge with both charges at the chosen site, before any settling elsewhere, in eV", "methods_and_checks": [{"for": ["In₂O₃, in cells of 150 atoms, cooled at 30 K/ps"], "about": "Plane-wave PAW DFT, in periodic amorphous cells of 52 to 72 metal atoms that a learned potential quenched and r²SCAN relaxed. r²SCAN found the structures, and the hybrids are single points there. DD-PBE0 has 1/ε∞ of exact exchange, and HISS is a double range-separated hybrid. \"HSE06, relaxed\" is no single point, but has each structure converged again in HSE06. At each charge DFT relaxed starting structures about the site, and for a full shell that stayed there a learned potential proposed more. The lowest form at the site was taken, which needn't be the lowest in the cell. Where hops were searched, it then settled, step by step, into any lower minimum that it reaches with its electrons kept, either over less than 0.2 eV or, if that minimum is no hop away, by a way no higher than its lowest hop. Values are for the settled form unless they say otherwise. A vacancy lies at that O site of the perfect film which is left over when all O are matched to those by the least movement, so it can move while trapped electrons stay on some of the same metals. An ionised one often settles at another site, and its main level then includes that move. Annealing, which wasn't done, would let an ionised one find lower sites and the glass close up further about it, and so raise its levels. Where no other start held two electrons, some moved metals or an O by 1 to 3 Å to make room for them, and how fast such a form arises is unknown. A formation energy has the Fermi level at the conduction edge, counts O from ½O₂ and H from ½H₂ at rest, and has Kumagai and Oba's correction for a charge's images. A level (q/q′) is the Fermi level at which those charges tie. Levels are counted from the same method's conduction edge in the perfect cell, with its atoms at rest, so a negative one is in the gap and a positive one in the band. A site that has no such form, as one that traps nothing, has no value. Two sites of a cell that give the same values, as where they lead to one form, count once. The methods share their sites, so they can agree on a difference that is only the sites' scatter, and the margin is only about one standard error of a difference. A random sample of defects was repeated, across some tens of amorphous oxides of In or Sn with various other cations. From each method's conduction edge, 136 levels lay on average 0.53 eV higher in r²SCAN than in the RPA with G₀W₀'s edge, and 0.38 higher in HSE06 (20 and 14% of G₀W₀'s gap). DD-PBE0's and HISS's differed from the RPA's by 2 and 4% of it (root mean squares), though their gaps are 19 and 23% wider. None of those was a one-electron level, or that of a hydroxyl's own search. Shallow forms may ionise in a larger cell. Nothing that this method gives for defects in this film has been checked against measurements. Against six measured amorphous oxides with Sn or Mg, HSE06's gaps were on average 31% too narrow, and HISS's and DD-PBE0's 12 and 15% off (root mean squares). What follows is of the same method in oxides of In, Ga and Zn alone. We found no measured thermodynamic level or formation energy of this defect in an amorphous film, so those and their trends with composition are unchecked. In crystalline ZnO, each method makes the vacancy deep, with no stable +1 charge, as is observed. Its filled level's depth there was 32% (1.0 eV) less than its absorption peak's energy in HSE06, which misses our bar of 0.8 eV, and 9 to 11% less in DD-PBE0 and HISS. With no bar set, 53 neutral vacancies' filled levels in amorphous InGaZnO₄ were compared with the mean optical depths of states in two sorts of transistor, which were put down to vacancies only by comparison with DFT. On average HSE06's were 17 and 31% too shallow, DD-PBE0's 36 and 13% too deep, and HISS's within 15%. HSE06's gap of amorphous InGaZnO₄ is 21% under measured ones, and DD-PBE0's and HISS's are 8 to 9% over."}, {"for": ["In₂O₃, in cells of 180 atoms, cooled at 30 K/ps"], "about": "Plane-wave PAW DFT, in periodic amorphous cells of about 72 metal atoms that a learned potential quenched and r²SCAN relaxed. r²SCAN found the structures, and the hybrids are single points there. DD-PBE0 has 1/ε∞ of exact exchange, and HISS is a double range-separated hybrid. \"HSE06, relaxed\" is no single point, but has each structure converged again in HSE06. At each charge DFT relaxed starting structures about the site, and for a full shell that stayed there a learned potential proposed more. The lowest form at the site was taken, which needn't be the lowest in the cell. Where hops were searched, it then settled, step by step, into any lower minimum that it reaches with its electrons kept, either over less than 0.2 eV or, if that minimum is no hop away, by a way no higher than its lowest hop. Values are for the settled form unless they say otherwise. A vacancy lies at that O site of the perfect film which is left over when all O are matched to those by the least movement, so it can move while trapped electrons stay on some of the same metals. An ionised one often settles at another site, and its main level then includes that move. Annealing, which wasn't done, would let an ionised one find lower sites and the glass close up further about it, and so raise its levels. A formation energy has the Fermi level at the conduction edge, counts O from ½O₂ and H from ½H₂ at rest, and has Kumagai and Oba's correction for a charge's images. A level (q/q′) is the Fermi level at which those charges tie. Levels are counted from the same method's conduction edge in the perfect cell, with its atoms at rest, so a negative one is in the gap and a positive one in the band. A site that has no such form, as one that traps nothing, has no value. Two sites of a cell that give the same values, as where they lead to one form, count once. The methods share their sites, so they can agree on a difference that is only the sites' scatter, and the margin is only about one standard error of a difference. From each method's conduction edge, 29 levels lay on average 0.57 eV higher in r²SCAN than in the RPA with G₀W₀'s edge, and 0.40 higher in HSE06 (19 and 14% of G₀W₀'s gap). DD-PBE0's and HISS's differed from the RPA's by 2 and 5% of it (root mean squares), though their gaps are 17% wider. In a larger sample r²SCAN's offset from the RPA was about 60% greater in Ga₂O₃ than in In-rich films, and HSE06's 35% (from seven and eight levels), so both probably understate a fall in levels with Ga. Shallow forms may ionise in a larger cell, and are commonest in films with little Ga. We found no measured thermodynamic level or formation energy of this defect in an amorphous film, so those and their trends with composition are unchecked. In crystalline ZnO, each method makes the vacancy deep, with no stable +1 charge, as is observed. Its filled level's depth there was 32% (1.0 eV) less than its absorption peak's energy in HSE06, which misses our bar of 0.8 eV, and 9 to 11% less in DD-PBE0 and HISS. With no bar set, 53 neutral vacancies' filled levels in amorphous InGaZnO₄ were compared with the mean optical depths of states in two sorts of transistor, which were put down to vacancies only by comparison with DFT. On average HSE06's were 17 and 31% too shallow, DD-PBE0's 36 and 13% too deep, and HISS's within 15%. HSE06's gap of amorphous InGaZnO₄ is 21% under measured ones, and DD-PBE0's and HISS's are 8 to 9% over."}], "members": [{"member": "In₂O₃, in cells of 150 atoms, cooled at 30 K/ps", "note": "Over 11 of 24 sites, with a standard error of about 0.07. It leaves out the 8 at which r²SCAN traps nothing, and so is probably too deep for the film as a whole. At 9 of those 11 sites it rests on a form that is shallow in r²SCAN, with a filled level over the conduction edge or within 0.3 eV of it, and half or more of such forms ionised in a larger cell of an In–Ga–Zn oxide.", "r²SCAN": 0.83, "HSE06": 0.7, "DD-PBE0": 0.44, "HISS": 0.4, "HSE06, relaxed": 0.66}, {"member": "In₂O₃, in cells of 180 atoms, cooled at 30 K/ps", "note": "Over 20 of 28 sites, with a standard error of about 0.07. It leaves out the 7 at which r²SCAN traps nothing, which probably lowers it. At 1 of the film's sites the form at charge 0 lies over 1 eV above another trap that its search found, and such sites raise the mean. At 14 of those 20 sites it rests on a form that is shallow in r²SCAN, with a filled level over the conduction edge or within 0.3 eV of it, and half or more of such forms ionised in a larger cell.", "r²SCAN": 0.56, "HSE06": 0.45, "DD-PBE0": 0.18, "HISS": 0.18}], "agreement": {"margin": 0.11, "all methods": {"on_each_member's_sign": {"agree": 2, "disagree": 0}, "on_each_pair's_order": {"agree": 1, "disagree": 0}}, "HSE06 against r²SCAN": {"on_each_member's_sign": {"agree": 2, "disagree": 0}, "on_each_pair's_order": {"agree": 1, "disagree": 0}, "mean_difference": -0.12, "mean_absolute_difference_as_percent_of_the_mean_size": 17.3, "mean_absolute_difference_in_changes_between_members_as_percent_of_their_mean_size": 7.4}, "DD-PBE0 against r²SCAN": {"on_each_member's_sign": {"agree": 2, "disagree": 0}, "on_each_pair's_order": {"agree": 1, "disagree": 0}, "mean_difference": -0.385, "mean_absolute_difference_as_percent_of_the_mean_size": 55.4, "mean_absolute_difference_in_changes_between_members_as_percent_of_their_mean_size": 3.7}, "HISS against r²SCAN": {"on_each_member's_sign": {"agree": 2, "disagree": 0}, "on_each_pair's_order": {"agree": 1, "disagree": 0}, "mean_difference": -0.405, "mean_absolute_difference_as_percent_of_the_mean_size": 58.3, "mean_absolute_difference_in_changes_between_members_as_percent_of_their_mean_size": 18.5}}}, {"quantity": "the mean over sites of the formation energy at charge +2, in eV", "methods_and_checks": [{"for": ["In₂O₃, in cells of 150 atoms, cooled at 30 K/ps"], "about": "Plane-wave PAW DFT, in periodic amorphous cells of 52 to 72 metal atoms that a learned potential quenched and r²SCAN relaxed. r²SCAN found the structures, and the hybrids are single points there. DD-PBE0 has 1/ε∞ of exact exchange, and HISS is a double range-separated hybrid. \"HSE06, relaxed\" is no single point, but has each structure converged again in HSE06. At each charge DFT relaxed starting structures about the site, and for a full shell that stayed there a learned potential proposed more. The lowest form at the site was taken, which needn't be the lowest in the cell. Where hops were searched, it then settled, step by step, into any lower minimum that it reaches with its electrons kept, either over less than 0.2 eV or, if that minimum is no hop away, by a way no higher than its lowest hop. Values are for the settled form unless they say otherwise. A vacancy lies at that O site of the perfect film which is left over when all O are matched to those by the least movement, so it can move while trapped electrons stay on some of the same metals. An ionised one often settles at another site, and its main level then includes that move. Annealing, which wasn't done, would let an ionised one find lower sites and the glass close up further about it, and so raise its levels. Where no other start held two electrons, some moved metals or an O by 1 to 3 Å to make room for them, and how fast such a form arises is unknown. A formation energy has the Fermi level at the conduction edge, counts O from ½O₂ and H from ½H₂ at rest, and has Kumagai and Oba's correction for a charge's images. A level (q/q′) is the Fermi level at which those charges tie. Levels are counted from the same method's conduction edge in the perfect cell, with its atoms at rest, so a negative one is in the gap and a positive one in the band. A site that has no such form, as one that traps nothing, has no value. Two sites of a cell that give the same values, as where they lead to one form, count once. The methods share their sites, so they can agree on a difference that is only the sites' scatter, and the margin is only about one standard error of a difference. A random sample of defects was repeated, across some tens of amorphous oxides of In or Sn with various other cations. From each method's conduction edge, 136 levels lay on average 0.53 eV higher in r²SCAN than in the RPA with G₀W₀'s edge, and 0.38 higher in HSE06 (20 and 14% of G₀W₀'s gap). DD-PBE0's and HISS's differed from the RPA's by 2 and 4% of it (root mean squares), though their gaps are 19 and 23% wider. None of those was a one-electron level, or that of a hydroxyl's own search. Shallow forms may ionise in a larger cell. Nothing that this method gives for defects in this film has been checked against measurements. Against six measured amorphous oxides with Sn or Mg, HSE06's gaps were on average 31% too narrow, and HISS's and DD-PBE0's 12 and 15% off (root mean squares). What follows is of the same method in oxides of In, Ga and Zn alone. We found no measured thermodynamic level or formation energy of this defect in an amorphous film, so those and their trends with composition are unchecked. In crystalline ZnO, each method makes the vacancy deep, with no stable +1 charge, as is observed. Its filled level's depth there was 32% (1.0 eV) less than its absorption peak's energy in HSE06, which misses our bar of 0.8 eV, and 9 to 11% less in DD-PBE0 and HISS. With no bar set, 53 neutral vacancies' filled levels in amorphous InGaZnO₄ were compared with the mean optical depths of states in two sorts of transistor, which were put down to vacancies only by comparison with DFT. On average HSE06's were 17 and 31% too shallow, DD-PBE0's 36 and 13% too deep, and HISS's within 15%. HSE06's gap of amorphous InGaZnO₄ is 21% under measured ones, and DD-PBE0's and HISS's are 8 to 9% over."}, {"for": ["In₂O₃, in cells of 180 atoms, cooled at 30 K/ps"], "about": "Plane-wave PAW DFT, in periodic amorphous cells of about 72 metal atoms that a learned potential quenched and r²SCAN relaxed. r²SCAN found the structures, and the hybrids are single points there. DD-PBE0 has 1/ε∞ of exact exchange, and HISS is a double range-separated hybrid. \"HSE06, relaxed\" is no single point, but has each structure converged again in HSE06. At each charge DFT relaxed starting structures about the site, and for a full shell that stayed there a learned potential proposed more. The lowest form at the site was taken, which needn't be the lowest in the cell. Where hops were searched, it then settled, step by step, into any lower minimum that it reaches with its electrons kept, either over less than 0.2 eV or, if that minimum is no hop away, by a way no higher than its lowest hop. Values are for the settled form unless they say otherwise. A vacancy lies at that O site of the perfect film which is left over when all O are matched to those by the least movement, so it can move while trapped electrons stay on some of the same metals. An ionised one often settles at another site, and its main level then includes that move. Annealing, which wasn't done, would let an ionised one find lower sites and the glass close up further about it, and so raise its levels. A formation energy has the Fermi level at the conduction edge, counts O from ½O₂ and H from ½H₂ at rest, and has Kumagai and Oba's correction for a charge's images. A level (q/q′) is the Fermi level at which those charges tie. Levels are counted from the same method's conduction edge in the perfect cell, with its atoms at rest, so a negative one is in the gap and a positive one in the band. A site that has no such form, as one that traps nothing, has no value. Two sites of a cell that give the same values, as where they lead to one form, count once. The methods share their sites, so they can agree on a difference that is only the sites' scatter, and the margin is only about one standard error of a difference. From each method's conduction edge, 29 levels lay on average 0.57 eV higher in r²SCAN than in the RPA with G₀W₀'s edge, and 0.40 higher in HSE06 (19 and 14% of G₀W₀'s gap). DD-PBE0's and HISS's differed from the RPA's by 2 and 5% of it (root mean squares), though their gaps are 17% wider. In a larger sample r²SCAN's offset from the RPA was about 60% greater in Ga₂O₃ than in In-rich films, and HSE06's 35% (from seven and eight levels), so both probably understate a fall in levels with Ga. Shallow forms may ionise in a larger cell, and are commonest in films with little Ga. We found no measured thermodynamic level or formation energy of this defect in an amorphous film, so those and their trends with composition are unchecked. In crystalline ZnO, each method makes the vacancy deep, with no stable +1 charge, as is observed. Its filled level's depth there was 32% (1.0 eV) less than its absorption peak's energy in HSE06, which misses our bar of 0.8 eV, and 9 to 11% less in DD-PBE0 and HISS. With no bar set, 53 neutral vacancies' filled levels in amorphous InGaZnO₄ were compared with the mean optical depths of states in two sorts of transistor, which were put down to vacancies only by comparison with DFT. On average HSE06's were 17 and 31% too shallow, DD-PBE0's 36 and 13% too deep, and HISS's within 15%. HSE06's gap of amorphous InGaZnO₄ is 21% under measured ones, and DD-PBE0's and HISS's are 8 to 9% over."}], "members": [{"member": "In₂O₃, in cells of 150 atoms, cooled at 30 K/ps", "note": "Over 21 of 24 sites, with a standard error of about 0.10.", "r²SCAN": 1.26, "HSE06": 1.28, "DD-PBE0": 1.8, "HISS": 2.36, "HSE06, relaxed": 1.33}, {"member": "In₂O₃, in cells of 180 atoms, cooled at 30 K/ps", "note": "Over 27 of 28 sites, with a standard error of about 0.12.", "r²SCAN": 1.82, "HSE06": 1.85, "DD-PBE0": 2.41, "HISS": 2.89, "HSE06, relaxed": 1.91}], "agreement": {"margin": 0.17, "all methods": {"on_each_member's_sign": {"agree": 2, "disagree": 0}, "on_each_pair's_order": {"agree": 1, "disagree": 0}}, "HSE06 against r²SCAN": {"on_each_member's_sign": {"agree": 2, "disagree": 0}, "on_each_pair's_order": {"agree": 1, "disagree": 0}, "mean_difference": 0.025, "mean_absolute_difference_as_percent_of_the_mean_size": 1.6, "mean_absolute_difference_in_changes_between_members_as_percent_of_their_mean_size": 1.8}, "DD-PBE0 against r²SCAN": {"on_each_member's_sign": {"agree": 2, "disagree": 0}, "on_each_pair's_order": {"agree": 1, "disagree": 0}, "mean_difference": 0.565, "mean_absolute_difference_as_percent_of_the_mean_size": 36.7, "mean_absolute_difference_in_changes_between_members_as_percent_of_their_mean_size": 8.9}, "HISS against r²SCAN": {"on_each_member's_sign": {"agree": 2, "disagree": 0}, "on_each_pair's_order": {"agree": 1, "disagree": 0}, "mean_difference": 1.08, "mean_absolute_difference_as_percent_of_the_mean_size": 70.5, "mean_absolute_difference_in_changes_between_members_as_percent_of_their_mean_size": 5.4}, "HSE06, relaxed against r²SCAN": {"on_each_member's_sign": {"agree": 2, "disagree": 0}, "on_each_pair's_order": {"agree": 1, "disagree": 0}, "mean_difference": 0.08, "mean_absolute_difference_as_percent_of_the_mean_size": 5.2, "mean_absolute_difference_in_changes_between_members_as_percent_of_their_mean_size": 3.6}}}, {"quantity": "the mean over sites of the formation energy at charge 0, in eV", "methods_and_checks": [{"for": ["In₂O₃, in cells of 150 atoms, cooled at 30 K/ps"], "about": "Plane-wave PAW DFT, in periodic amorphous cells of 52 to 72 metal atoms that a learned potential quenched and r²SCAN relaxed. r²SCAN found the structures, and the hybrids are single points there. DD-PBE0 has 1/ε∞ of exact exchange, and HISS is a double range-separated hybrid. \"HSE06, relaxed\" is no single point, but has each structure converged again in HSE06. At each charge DFT relaxed starting structures about the site, and for a full shell that stayed there a learned potential proposed more. The lowest form at the site was taken, which needn't be the lowest in the cell. Where hops were searched, it then settled, step by step, into any lower minimum that it reaches with its electrons kept, either over less than 0.2 eV or, if that minimum is no hop away, by a way no higher than its lowest hop. Values are for the settled form unless they say otherwise. A vacancy lies at that O site of the perfect film which is left over when all O are matched to those by the least movement, so it can move while trapped electrons stay on some of the same metals. An ionised one often settles at another site, and its main level then includes that move. Annealing, which wasn't done, would let an ionised one find lower sites and the glass close up further about it, and so raise its levels. Where no other start held two electrons, some moved metals or an O by 1 to 3 Å to make room for them, and how fast such a form arises is unknown. A formation energy has the Fermi level at the conduction edge, counts O from ½O₂ and H from ½H₂ at rest, and has Kumagai and Oba's correction for a charge's images. A level (q/q′) is the Fermi level at which those charges tie. Levels are counted from the same method's conduction edge in the perfect cell, with its atoms at rest, so a negative one is in the gap and a positive one in the band. A site that has no such form, as one that traps nothing, has no value. Two sites of a cell that give the same values, as where they lead to one form, count once. The methods share their sites, so they can agree on a difference that is only the sites' scatter, and the margin is only about one standard error of a difference. A random sample of defects was repeated, across some tens of amorphous oxides of In or Sn with various other cations. From each method's conduction edge, 136 levels lay on average 0.53 eV higher in r²SCAN than in the RPA with G₀W₀'s edge, and 0.38 higher in HSE06 (20 and 14% of G₀W₀'s gap). DD-PBE0's and HISS's differed from the RPA's by 2 and 4% of it (root mean squares), though their gaps are 19 and 23% wider. None of those was a one-electron level, or that of a hydroxyl's own search. Shallow forms may ionise in a larger cell. Nothing that this method gives for defects in this film has been checked against measurements. Against six measured amorphous oxides with Sn or Mg, HSE06's gaps were on average 31% too narrow, and HISS's and DD-PBE0's 12 and 15% off (root mean squares). What follows is of the same method in oxides of In, Ga and Zn alone. We found no measured thermodynamic level or formation energy of this defect in an amorphous film, so those and their trends with composition are unchecked. In crystalline ZnO, each method makes the vacancy deep, with no stable +1 charge, as is observed. Its filled level's depth there was 32% (1.0 eV) less than its absorption peak's energy in HSE06, which misses our bar of 0.8 eV, and 9 to 11% less in DD-PBE0 and HISS. With no bar set, 53 neutral vacancies' filled levels in amorphous InGaZnO₄ were compared with the mean optical depths of states in two sorts of transistor, which were put down to vacancies only by comparison with DFT. On average HSE06's were 17 and 31% too shallow, DD-PBE0's 36 and 13% too deep, and HISS's within 15%. HSE06's gap of amorphous InGaZnO₄ is 21% under measured ones, and DD-PBE0's and HISS's are 8 to 9% over."}, {"for": ["In₂O₃, in cells of 180 atoms, cooled at 30 K/ps"], "about": "Plane-wave PAW DFT, in periodic amorphous cells of about 72 metal atoms that a learned potential quenched and r²SCAN relaxed. r²SCAN found the structures, and the hybrids are single points there. DD-PBE0 has 1/ε∞ of exact exchange, and HISS is a double range-separated hybrid. \"HSE06, relaxed\" is no single point, but has each structure converged again in HSE06. At each charge DFT relaxed starting structures about the site, and for a full shell that stayed there a learned potential proposed more. The lowest form at the site was taken, which needn't be the lowest in the cell. Where hops were searched, it then settled, step by step, into any lower minimum that it reaches with its electrons kept, either over less than 0.2 eV or, if that minimum is no hop away, by a way no higher than its lowest hop. Values are for the settled form unless they say otherwise. A vacancy lies at that O site of the perfect film which is left over when all O are matched to those by the least movement, so it can move while trapped electrons stay on some of the same metals. An ionised one often settles at another site, and its main level then includes that move. Annealing, which wasn't done, would let an ionised one find lower sites and the glass close up further about it, and so raise its levels. A formation energy has the Fermi level at the conduction edge, counts O from ½O₂ and H from ½H₂ at rest, and has Kumagai and Oba's correction for a charge's images. A level (q/q′) is the Fermi level at which those charges tie. Levels are counted from the same method's conduction edge in the perfect cell, with its atoms at rest, so a negative one is in the gap and a positive one in the band. A site that has no such form, as one that traps nothing, has no value. Two sites of a cell that give the same values, as where they lead to one form, count once. The methods share their sites, so they can agree on a difference that is only the sites' scatter, and the margin is only about one standard error of a difference. From each method's conduction edge, 29 levels lay on average 0.57 eV higher in r²SCAN than in the RPA with G₀W₀'s edge, and 0.40 higher in HSE06 (19 and 14% of G₀W₀'s gap). DD-PBE0's and HISS's differed from the RPA's by 2 and 5% of it (root mean squares), though their gaps are 17% wider. In a larger sample r²SCAN's offset from the RPA was about 60% greater in Ga₂O₃ than in In-rich films, and HSE06's 35% (from seven and eight levels), so both probably understate a fall in levels with Ga. Shallow forms may ionise in a larger cell, and are commonest in films with little Ga. We found no measured thermodynamic level or formation energy of this defect in an amorphous film, so those and their trends with composition are unchecked. In crystalline ZnO, each method makes the vacancy deep, with no stable +1 charge, as is observed. Its filled level's depth there was 32% (1.0 eV) less than its absorption peak's energy in HSE06, which misses our bar of 0.8 eV, and 9 to 11% less in DD-PBE0 and HISS. With no bar set, 53 neutral vacancies' filled levels in amorphous InGaZnO₄ were compared with the mean optical depths of states in two sorts of transistor, which were put down to vacancies only by comparison with DFT. On average HSE06's were 17 and 31% too shallow, DD-PBE0's 36 and 13% too deep, and HISS's within 15%. HSE06's gap of amorphous InGaZnO₄ is 21% under measured ones, and DD-PBE0's and HISS's are 8 to 9% over."}], "members": [{"member": "In₂O₃, in cells of 150 atoms, cooled at 30 K/ps", "note": "Over 16 of 24 sites, with a standard error of about 0.07. At 12 of those 16 sites it rests on a form that is shallow in r²SCAN, with a filled level over the conduction edge or within 0.3 eV of it, and half or more of such forms ionised in a larger cell of an In–Ga–Zn oxide.", "r²SCAN": 3.31, "HSE06": 3.04, "DD-PBE0": 3.05, "HISS": 3.5, "HSE06, relaxed": 3.03}, {"member": "In₂O₃, in cells of 180 atoms, cooled at 30 K/ps", "note": "Over 21 of 28 sites, with a standard error of about 0.08. At 1 of the film's sites the form at charge 0 lies over 1 eV above another trap that its search found, and such sites raise the mean. At 15 of those 21 sites it rests on a form that is shallow in r²SCAN, with a filled level over the conduction edge or within 0.3 eV of it, and half or more of such forms ionised in a larger cell.", "r²SCAN": 3.42, "HSE06": 3.22, "DD-PBE0": 3.24, "HISS": 3.73}], "agreement": {"margin": 0.11, "all methods": {"on_each_member's_sign": {"agree": 2, "disagree": 0}, "on_each_pair's_order": {"agree": 0, "disagree": 0, "too_close_to_tell": 1}}, "HSE06 against r²SCAN": {"on_each_member's_sign": {"agree": 2, "disagree": 0}, "on_each_pair's_order": {"agree": 0, "disagree": 0, "too_close_to_tell": 1}, "mean_difference": -0.235, "mean_absolute_difference_as_percent_of_the_mean_size": 7.0, "mean_absolute_difference_in_changes_between_members_as_percent_of_their_mean_size": null}, "DD-PBE0 against r²SCAN": {"on_each_member's_sign": {"agree": 2, "disagree": 0}, "on_each_pair's_order": {"agree": 0, "disagree": 0, "too_close_to_tell": 1}, "mean_difference": -0.22, "mean_absolute_difference_as_percent_of_the_mean_size": 6.5, "mean_absolute_difference_in_changes_between_members_as_percent_of_their_mean_size": null}, "HISS against r²SCAN": {"on_each_member's_sign": {"agree": 2, "disagree": 0}, "on_each_pair's_order": {"agree": 0, "disagree": 0, "too_close_to_tell": 1}, "mean_difference": 0.25, "mean_absolute_difference_as_percent_of_the_mean_size": 7.4, "mean_absolute_difference_in_changes_between_members_as_percent_of_their_mean_size": null}}}, {"quantity": "the mean over sites of the trapped electrons' Kohn–Sham level, where it's the highest filled one, at charge 0, from the conduction edge, in eV", "methods_and_checks": [{"for": ["In₂O₃, in cells of 150 atoms, cooled at 30 K/ps"], "about": "Plane-wave PAW DFT, in periodic amorphous cells of 52 to 72 metal atoms that a learned potential quenched and r²SCAN relaxed. r²SCAN found the structures, and the hybrids are single points there. DD-PBE0 has 1/ε∞ of exact exchange, and HISS is a double range-separated hybrid. \"HSE06, relaxed\" is no single point, but has each structure converged again in HSE06. At each charge DFT relaxed starting structures about the site, and for a full shell that stayed there a learned potential proposed more. The lowest form at the site was taken, which needn't be the lowest in the cell. Where hops were searched, it then settled, step by step, into any lower minimum that it reaches with its electrons kept, either over less than 0.2 eV or, if that minimum is no hop away, by a way no higher than its lowest hop. Values are for the settled form unless they say otherwise. A vacancy lies at that O site of the perfect film which is left over when all O are matched to those by the least movement, so it can move while trapped electrons stay on some of the same metals. An ionised one often settles at another site, and its main level then includes that move. Annealing, which wasn't done, would let an ionised one find lower sites and the glass close up further about it, and so raise its levels. Where no other start held two electrons, some moved metals or an O by 1 to 3 Å to make room for them, and how fast such a form arises is unknown. A formation energy has the Fermi level at the conduction edge, counts O from ½O₂ and H from ½H₂ at rest, and has Kumagai and Oba's correction for a charge's images. A level (q/q′) is the Fermi level at which those charges tie. Levels are counted from the same method's conduction edge in the perfect cell, with its atoms at rest, so a negative one is in the gap and a positive one in the band. A site that has no such form, as one that traps nothing, has no value. Two sites of a cell that give the same values, as where they lead to one form, count once. The methods share their sites, so they can agree on a difference that is only the sites' scatter, and the margin is only about one standard error of a difference. A random sample of defects was repeated, across some tens of amorphous oxides of In or Sn with various other cations. From each method's conduction edge, 136 levels lay on average 0.53 eV higher in r²SCAN than in the RPA with G₀W₀'s edge, and 0.38 higher in HSE06 (20 and 14% of G₀W₀'s gap). DD-PBE0's and HISS's differed from the RPA's by 2 and 4% of it (root mean squares), though their gaps are 19 and 23% wider. None of those was a one-electron level, or that of a hydroxyl's own search. Shallow forms may ionise in a larger cell. Nothing that this method gives for defects in this film has been checked against measurements. Against six measured amorphous oxides with Sn or Mg, HSE06's gaps were on average 31% too narrow, and HISS's and DD-PBE0's 12 and 15% off (root mean squares). What follows is of the same method in oxides of In, Ga and Zn alone. We found no measured thermodynamic level or formation energy of this defect in an amorphous film, so those and their trends with composition are unchecked. In crystalline ZnO, each method makes the vacancy deep, with no stable +1 charge, as is observed. Its filled level's depth there was 32% (1.0 eV) less than its absorption peak's energy in HSE06, which misses our bar of 0.8 eV, and 9 to 11% less in DD-PBE0 and HISS. With no bar set, 53 neutral vacancies' filled levels in amorphous InGaZnO₄ were compared with the mean optical depths of states in two sorts of transistor, which were put down to vacancies only by comparison with DFT. On average HSE06's were 17 and 31% too shallow, DD-PBE0's 36 and 13% too deep, and HISS's within 15%. HSE06's gap of amorphous InGaZnO₄ is 21% under measured ones, and DD-PBE0's and HISS's are 8 to 9% over."}, {"for": ["In₂O₃, in cells of 180 atoms, cooled at 30 K/ps"], "about": "Plane-wave PAW DFT, in periodic amorphous cells of about 72 metal atoms that a learned potential quenched and r²SCAN relaxed. r²SCAN found the structures, and the hybrids are single points there. DD-PBE0 has 1/ε∞ of exact exchange, and HISS is a double range-separated hybrid. \"HSE06, relaxed\" is no single point, but has each structure converged again in HSE06. At each charge DFT relaxed starting structures about the site, and for a full shell that stayed there a learned potential proposed more. The lowest form at the site was taken, which needn't be the lowest in the cell. Where hops were searched, it then settled, step by step, into any lower minimum that it reaches with its electrons kept, either over less than 0.2 eV or, if that minimum is no hop away, by a way no higher than its lowest hop. Values are for the settled form unless they say otherwise. A vacancy lies at that O site of the perfect film which is left over when all O are matched to those by the least movement, so it can move while trapped electrons stay on some of the same metals. An ionised one often settles at another site, and its main level then includes that move. Annealing, which wasn't done, would let an ionised one find lower sites and the glass close up further about it, and so raise its levels. A formation energy has the Fermi level at the conduction edge, counts O from ½O₂ and H from ½H₂ at rest, and has Kumagai and Oba's correction for a charge's images. A level (q/q′) is the Fermi level at which those charges tie. Levels are counted from the same method's conduction edge in the perfect cell, with its atoms at rest, so a negative one is in the gap and a positive one in the band. A site that has no such form, as one that traps nothing, has no value. Two sites of a cell that give the same values, as where they lead to one form, count once. The methods share their sites, so they can agree on a difference that is only the sites' scatter, and the margin is only about one standard error of a difference. From each method's conduction edge, 29 levels lay on average 0.57 eV higher in r²SCAN than in the RPA with G₀W₀'s edge, and 0.40 higher in HSE06 (19 and 14% of G₀W₀'s gap). DD-PBE0's and HISS's differed from the RPA's by 2 and 5% of it (root mean squares), though their gaps are 17% wider. In a larger sample r²SCAN's offset from the RPA was about 60% greater in Ga₂O₃ than in In-rich films, and HSE06's 35% (from seven and eight levels), so both probably understate a fall in levels with Ga. Shallow forms may ionise in a larger cell, and are commonest in films with little Ga. We found no measured thermodynamic level or formation energy of this defect in an amorphous film, so those and their trends with composition are unchecked. In crystalline ZnO, each method makes the vacancy deep, with no stable +1 charge, as is observed. Its filled level's depth there was 32% (1.0 eV) less than its absorption peak's energy in HSE06, which misses our bar of 0.8 eV, and 9 to 11% less in DD-PBE0 and HISS. With no bar set, 53 neutral vacancies' filled levels in amorphous InGaZnO₄ were compared with the mean optical depths of states in two sorts of transistor, which were put down to vacancies only by comparison with DFT. On average HSE06's were 17 and 31% too shallow, DD-PBE0's 36 and 13% too deep, and HISS's within 15%. HSE06's gap of amorphous InGaZnO₄ is 21% under measured ones, and DD-PBE0's and HISS's are 8 to 9% over."}], "members": [{"member": "In₂O₃, in cells of 150 atoms, cooled at 30 K/ps", "note": "Over 16 of 24 sites, with a standard error of about 0.07. It leaves out any site whose level is buried in the valence band in one of these methods, and so may be too shallow. At 12 of those 16 sites it rests on a form that is shallow in r²SCAN, with a filled level over the conduction edge or within 0.3 eV of it, and half or more of such forms ionised in a larger cell of an In–Ga–Zn oxide.", "r²SCAN": -0.16, "HSE06": -0.58, "DD-PBE0": -1.14, "HISS": -1.02, "HSE06, relaxed": -0.76}, {"member": "In₂O₃, in cells of 180 atoms, cooled at 30 K/ps", "note": "Over 21 of 28 sites, with a standard error of about 0.07. It leaves out any site whose level is buried in the valence band in one of these methods, and so may be too shallow. At 15 of those 21 sites it rests on a form that is shallow in r²SCAN, with a filled level over the conduction edge or within 0.3 eV of it, and half or more of such forms ionised in a larger cell.", "r²SCAN": -0.23, "HSE06": -0.65, "DD-PBE0": -1.23, "HISS": -1.06}], "agreement": {"margin": 0.1, "all methods": {"on_each_member's_sign": {"agree": 2, "disagree": 0}, "on_each_pair's_order": {"agree": 0, "disagree": 0, "too_close_to_tell": 1}}, "HSE06 against r²SCAN": {"on_each_member's_sign": {"agree": 2, "disagree": 0}, "on_each_pair's_order": {"agree": 0, "disagree": 0, "too_close_to_tell": 1}, "mean_difference": -0.42, "mean_absolute_difference_as_percent_of_the_mean_size": 215.4, "mean_absolute_difference_in_changes_between_members_as_percent_of_their_mean_size": null}, "DD-PBE0 against r²SCAN": {"on_each_member's_sign": {"agree": 2, "disagree": 0}, "on_each_pair's_order": {"agree": 0, "disagree": 0, "too_close_to_tell": 1}, "mean_difference": -0.99, "mean_absolute_difference_as_percent_of_the_mean_size": 507.7, "mean_absolute_difference_in_changes_between_members_as_percent_of_their_mean_size": null}, "HISS against r²SCAN": {"on_each_member's_sign": {"agree": 2, "disagree": 0}, "on_each_pair's_order": {"agree": 0, "disagree": 0, "too_close_to_tell": 1}, "mean_difference": -0.845, "mean_absolute_difference_as_percent_of_the_mean_size": 433.3, "mean_absolute_difference_in_changes_between_members_as_percent_of_their_mean_size": null}}}, {"quantity": "the mean over sites of the barrier of the lowest hop found at charge +2 (the vacancy moves), in eV", "methods_and_checks": [{"for": ["In₂O₃, in cells of 150 atoms, cooled at 30 K/ps"], "about": "Plane-wave PAW DFT, in periodic amorphous cells of 52 to 72 metal atoms that a learned potential quenched and r²SCAN relaxed. r²SCAN found the structures, and the hybrids are single points there. DD-PBE0 has 1/ε∞ of exact exchange, and HISS is a double range-separated hybrid. \"HSE06, relaxed\" is no single point, but has each structure converged again in HSE06. At each charge DFT relaxed starting structures about the site, and for a full shell that stayed there a learned potential proposed more. The lowest form at the site was taken, which needn't be the lowest in the cell. Where hops were searched, it then settled, step by step, into any lower minimum that it reaches with its electrons kept, either over less than 0.2 eV or, if that minimum is no hop away, by a way no higher than its lowest hop. Values are for the settled form unless they say otherwise. A vacancy lies at that O site of the perfect film which is left over when all O are matched to those by the least movement, so it can move while trapped electrons stay on some of the same metals. An ionised one often settles at another site, and its main level then includes that move. Annealing, which wasn't done, would let an ionised one find lower sites and the glass close up further about it, and so raise its levels. Where no other start held two electrons, some moved metals or an O by 1 to 3 Å to make room for them, and how fast such a form arises is unknown. A hop moves an O or H by over 1.5 Å to another site, or changes what an H is bonded to. It keeps any trapped electrons at every minimum and saddle on its way, and in r²SCAN has a barrier back of at least 0.15 eV. Its barrier is r²SCAN's highest saddle over the start, with no zero-point energy or correction for images. Where it has several, those within 0.1 eV of that one were tested too, and some lower ones, as where its prefactor is large. Its rate adds the waiting time over any of them that lengthens the wait by a quarter or more in some method. An untested one may still be the slowest. A rate is along that one way, and counts no time in any minimum but the start. A hop's end may fall further. A single hop may be undone, so these aren't the activation energies of diffusion. A hop is a site's lowest of its sort in r²SCAN, even where the defect would sooner ionise. A site has no value where none of that sort was converged, and may have none where its search suggests a lower one, so those that have one needn't be typical. Nor has it one in a method in which the hop is shallow, with a filled level at its start or a counted saddle over the conduction edge or within 0.3 eV of it. Two sites of a cell that give the same values, as where they lead to one form, count once. The methods share their sites, so they can agree on a difference that is only the sites' scatter, and the margin is only about one standard error of a difference. A random sample of defects was repeated, across some tens of amorphous oxides of In or Sn with various other cations. Against the RPA at the same structures, 227 barriers differed by 14% of their mean in r²SCAN, 8% in HSE06, 7% in DD-PBE0 and 18% in HISS (root mean squares). On average r²SCAN's were 7% lower, and HISS's 7% higher. The following tests are of the same methods in amorphous In–Ga–Zn oxides, and not in this film. Converged again in cells eight times as large, in r²SCAN at the lower cutoff, 61 barriers moved by 0.10 eV (root mean square; 12% of their mean), and most where the defect rearranges the film widely. Nine more had saddles whose filled level lay over r²SCAN's conduction edge or within 0.3 eV of it, and at least four of those ionised. Even with their electrons kept at the defect, the nine fell by 25% on average (17% in HSE06 at those structures), and two by over 75%. Nothing that this method gives for defects in this film has been checked against measurements. Against six measured amorphous oxides with Sn or Mg, HSE06's gaps were on average 31% too narrow, and HISS's and DD-PBE0's 12 and 15% off (root mean squares). What follows is of the same method in oxides of In, Ga and Zn alone. We found no measured barrier or rate that is known to be this defect's, so these values are unchecked. Models of films' anneals and transistors' drift that were built on like calculations have missed their tests against measurements."}, {"for": ["In₂O₃, in cells of 180 atoms, cooled at 30 K/ps"], "about": "Plane-wave PAW DFT, in periodic amorphous cells of about 72 metal atoms that a learned potential quenched and r²SCAN relaxed. r²SCAN found the structures, and the hybrids are single points there. DD-PBE0 has 1/ε∞ of exact exchange, and HISS is a double range-separated hybrid. \"HSE06, relaxed\" is no single point, but has each structure converged again in HSE06. At each charge DFT relaxed starting structures about the site, and for a full shell that stayed there a learned potential proposed more. The lowest form at the site was taken, which needn't be the lowest in the cell. Where hops were searched, it then settled, step by step, into any lower minimum that it reaches with its electrons kept, either over less than 0.2 eV or, if that minimum is no hop away, by a way no higher than its lowest hop. Values are for the settled form unless they say otherwise. A vacancy lies at that O site of the perfect film which is left over when all O are matched to those by the least movement, so it can move while trapped electrons stay on some of the same metals. An ionised one often settles at another site, and its main level then includes that move. Annealing, which wasn't done, would let an ionised one find lower sites and the glass close up further about it, and so raise its levels. A hop moves an O or H by over 1.5 Å to another site, or changes what an H is bonded to. It keeps any trapped electrons at every minimum and saddle on its way, and in r²SCAN has a barrier back of at least 0.15 eV. Its barrier is r²SCAN's highest saddle over the start, with no zero-point energy or correction for images. Where it has several, those within 0.1 eV of that one were tested too, and some lower ones, as where its prefactor is large. Its rate adds the waiting time over any of them that lengthens the wait by a quarter or more in some method. An untested one may still be the slowest. A rate is along that one way, and counts no time in any minimum but the start. A hop's end may fall further. A single hop may be undone, so these aren't the activation energies of diffusion. A hop is a site's lowest of its sort in r²SCAN, even where the defect would sooner ionise. A site has no value where none of that sort was converged, and may have none where its search suggests a lower one, so those that have one needn't be typical. Nor has it one in a method in which the hop is shallow, with a filled level at its start or a counted saddle over the conduction edge or within 0.3 eV of it. Two sites of a cell that give the same values, as where they lead to one form, count once. The methods share their sites, so they can agree on a difference that is only the sites' scatter, and the margin is only about one standard error of a difference. Against the RPA at the same structures, 36 barriers of defects with H were on average 12% lower in r²SCAN, and 7 to 8% in HSE06 and DD-PBE0, while HISS's scattered by 12%. For 24 of bare vacancies, the root mean square difference was 5% in HSE06 and DD-PBE0, 10% in r²SCAN and 14% in HISS. Converged again in cells eight times as large, in r²SCAN at the lower cutoff, 61 barriers moved by 0.10 eV (root mean square; 12% of their mean), and most where the defect rearranges the film widely. Nine more had saddles whose filled level lay over r²SCAN's conduction edge or within 0.3 eV of it, and at least four of those ionised. Even with their electrons kept at the defect, the nine fell by 25% on average (17% in HSE06 at those structures), and two by over 75%. We found no measured barrier or rate that is known to be this defect's, so these values are unchecked. Models of films' anneals and transistors' drift that were built on like calculations have missed their tests against measurements."}], "members": [{"member": "In₂O₃, in cells of 150 atoms, cooled at 30 K/ps", "note": "Over 19 of 24 sites, with a standard error of about 0.07.", "r²SCAN": 0.59, "HSE06": 0.56, "DD-PBE0": 0.56, "HISS": 0.55, "HSE06, relaxed": 0.56}, {"member": "In₂O₃, in cells of 180 atoms, cooled at 30 K/ps", "note": "Over 25 of 28 sites, with a standard error of about 0.06.", "r²SCAN": 0.56, "HSE06": 0.59, "DD-PBE0": 0.59, "HISS": 0.64, "HSE06, relaxed": 0.58}], "agreement": {"margin": 0.1, "all methods": {"on_each_member's_sign": {"agree": 2, "disagree": 0}, "on_each_pair's_order": {"agree": 0, "disagree": 0, "too_close_to_tell": 1}}, "HSE06 against r²SCAN": {"on_each_member's_sign": {"agree": 2, "disagree": 0}, "on_each_pair's_order": {"agree": 0, "disagree": 0, "too_close_to_tell": 1}, "mean_difference": 0.0, "mean_absolute_difference_as_percent_of_the_mean_size": 5.2, "mean_absolute_difference_in_changes_between_members_as_percent_of_their_mean_size": null}, "DD-PBE0 against r²SCAN": {"on_each_member's_sign": {"agree": 2, "disagree": 0}, "on_each_pair's_order": {"agree": 0, "disagree": 0, "too_close_to_tell": 1}, "mean_difference": 0.0, "mean_absolute_difference_as_percent_of_the_mean_size": 5.2, "mean_absolute_difference_in_changes_between_members_as_percent_of_their_mean_size": null}, "HISS against r²SCAN": {"on_each_member's_sign": {"agree": 2, "disagree": 0}, "on_each_pair's_order": {"agree": 0, "disagree": 0, "too_close_to_tell": 1}, "mean_difference": 0.02, "mean_absolute_difference_as_percent_of_the_mean_size": 10.4, "mean_absolute_difference_in_changes_between_members_as_percent_of_their_mean_size": null}, "HSE06, relaxed against r²SCAN": {"on_each_member's_sign": {"agree": 2, "disagree": 0}, "on_each_pair's_order": {"agree": 0, "disagree": 0, "too_close_to_tell": 1}, "mean_difference": -0.005, "mean_absolute_difference_as_percent_of_the_mean_size": 4.3, "mean_absolute_difference_in_changes_between_members_as_percent_of_their_mean_size": null}}}, {"quantity": "the mean over sites of log10 of the rate per second of the lowest hop found at charge +2 (the vacancy moves), at 400 °C", "methods_and_checks": [{"for": ["In₂O₃, in cells of 150 atoms, cooled at 30 K/ps"], "about": "Plane-wave PAW DFT, in periodic amorphous cells of 52 to 72 metal atoms that a learned potential quenched and r²SCAN relaxed. r²SCAN found the structures, and the hybrids are single points there. DD-PBE0 has 1/ε∞ of exact exchange, and HISS is a double range-separated hybrid. \"HSE06, relaxed\" is no single point, but has each structure converged again in HSE06. At each charge DFT relaxed starting structures about the site, and for a full shell that stayed there a learned potential proposed more. The lowest form at the site was taken, which needn't be the lowest in the cell. Where hops were searched, it then settled, step by step, into any lower minimum that it reaches with its electrons kept, either over less than 0.2 eV or, if that minimum is no hop away, by a way no higher than its lowest hop. Values are for the settled form unless they say otherwise. A vacancy lies at that O site of the perfect film which is left over when all O are matched to those by the least movement, so it can move while trapped electrons stay on some of the same metals. An ionised one often settles at another site, and its main level then includes that move. Annealing, which wasn't done, would let an ionised one find lower sites and the glass close up further about it, and so raise its levels. Where no other start held two electrons, some moved metals or an O by 1 to 3 Å to make room for them, and how fast such a form arises is unknown. A hop moves an O or H by over 1.5 Å to another site, or changes what an H is bonded to. It keeps any trapped electrons at every minimum and saddle on its way, and in r²SCAN has a barrier back of at least 0.15 eV. Its barrier is r²SCAN's highest saddle over the start, with no zero-point energy or correction for images. Where it has several, those within 0.1 eV of that one were tested too, and some lower ones, as where its prefactor is large. Its rate adds the waiting time over any of them that lengthens the wait by a quarter or more in some method. An untested one may still be the slowest. A rate is along that one way, and counts no time in any minimum but the start. A hop's end may fall further. A single hop may be undone, so these aren't the activation energies of diffusion. A hop is a site's lowest of its sort in r²SCAN, even where the defect would sooner ionise. A site has no value where none of that sort was converged, and may have none where its search suggests a lower one, so those that have one needn't be typical. Nor has it one in a method in which the hop is shallow, with a filled level at its start or a counted saddle over the conduction edge or within 0.3 eV of it. Rates are from harmonic transition-state theory with quantum modes and no thermal expansion, times Skodje and Truhlar's tunnelling factor for a parabolic barrier. A prefactor is one saddle's rate divided by exp(−barrier/kT), so it includes the zero-point energy, which the barrier leaves out. Every method's rate has r²SCAN's prefactor, in which any other mode within 15 cm⁻¹ of zero counts as 15. Two sites of a cell that give the same values, as where they lead to one form, count once. The methods share their sites, so they can agree on a difference that is only the sites' scatter, and the margin is only about one standard error of a difference. A random sample of defects was repeated, across some tens of amorphous oxides of In or Sn with various other cations. Against the RPA at the same structures, 227 barriers differed by 14% of their mean in r²SCAN, 8% in HSE06, 7% in DD-PBE0 and 18% in HISS (root mean squares). On average r²SCAN's were 7% lower, and HISS's 7% higher. The following tests are of the same methods in amorphous In–Ga–Zn oxides, and not in this film. Converged again in cells eight times as large, in r²SCAN at the lower cutoff, 61 barriers moved by 0.10 eV (root mean square; 12% of their mean), and most where the defect rearranges the film widely. Nine more had saddles whose filled level lay over r²SCAN's conduction edge or within 0.3 eV of it, and at least four of those ionised. Even with their electrons kept at the defect, the nine fell by 25% on average (17% in HSE06 at those structures), and two by over 75%. Nothing that this method gives for defects in this film has been checked against measurements. Against six measured amorphous oxides with Sn or Mg, HSE06's gaps were on average 31% too narrow, and HISS's and DD-PBE0's 12 and 15% off (root mean squares). What follows is of the same method in oxides of In, Ga and Zn alone. We found no measured barrier or rate that is known to be this defect's, so these values are unchecked. Models of films' anneals and transistors' drift that were built on like calculations have missed their tests against measurements."}, {"for": ["In₂O₃, in cells of 180 atoms, cooled at 30 K/ps"], "about": "Plane-wave PAW DFT, in periodic amorphous cells of about 72 metal atoms that a learned potential quenched and r²SCAN relaxed. r²SCAN found the structures, and the hybrids are single points there. DD-PBE0 has 1/ε∞ of exact exchange, and HISS is a double range-separated hybrid. \"HSE06, relaxed\" is no single point, but has each structure converged again in HSE06. At each charge DFT relaxed starting structures about the site, and for a full shell that stayed there a learned potential proposed more. The lowest form at the site was taken, which needn't be the lowest in the cell. Where hops were searched, it then settled, step by step, into any lower minimum that it reaches with its electrons kept, either over less than 0.2 eV or, if that minimum is no hop away, by a way no higher than its lowest hop. Values are for the settled form unless they say otherwise. A vacancy lies at that O site of the perfect film which is left over when all O are matched to those by the least movement, so it can move while trapped electrons stay on some of the same metals. An ionised one often settles at another site, and its main level then includes that move. Annealing, which wasn't done, would let an ionised one find lower sites and the glass close up further about it, and so raise its levels. A hop moves an O or H by over 1.5 Å to another site, or changes what an H is bonded to. It keeps any trapped electrons at every minimum and saddle on its way, and in r²SCAN has a barrier back of at least 0.15 eV. Its barrier is r²SCAN's highest saddle over the start, with no zero-point energy or correction for images. Where it has several, those within 0.1 eV of that one were tested too, and some lower ones, as where its prefactor is large. Its rate adds the waiting time over any of them that lengthens the wait by a quarter or more in some method. An untested one may still be the slowest. A rate is along that one way, and counts no time in any minimum but the start. A hop's end may fall further. A single hop may be undone, so these aren't the activation energies of diffusion. A hop is a site's lowest of its sort in r²SCAN, even where the defect would sooner ionise. A site has no value where none of that sort was converged, and may have none where its search suggests a lower one, so those that have one needn't be typical. Nor has it one in a method in which the hop is shallow, with a filled level at its start or a counted saddle over the conduction edge or within 0.3 eV of it. Rates are from harmonic transition-state theory with quantum modes and no thermal expansion, times Skodje and Truhlar's tunnelling factor for a parabolic barrier. A prefactor is one saddle's rate divided by exp(−barrier/kT), so it includes the zero-point energy, which the barrier leaves out. Every method's rate has r²SCAN's prefactor, in which any other mode within 15 cm⁻¹ of zero counts as 15. Two sites of a cell that give the same values, as where they lead to one form, count once. The methods share their sites, so they can agree on a difference that is only the sites' scatter, and the margin is only about one standard error of a difference. Against the RPA at the same structures, 36 barriers of defects with H were on average 12% lower in r²SCAN, and 7 to 8% in HSE06 and DD-PBE0, while HISS's scattered by 12%. For 24 of bare vacancies, the root mean square difference was 5% in HSE06 and DD-PBE0, 10% in r²SCAN and 14% in HISS. Converged again in cells eight times as large, in r²SCAN at the lower cutoff, 61 barriers moved by 0.10 eV (root mean square; 12% of their mean), and most where the defect rearranges the film widely. Nine more had saddles whose filled level lay over r²SCAN's conduction edge or within 0.3 eV of it, and at least four of those ionised. Even with their electrons kept at the defect, the nine fell by 25% on average (17% in HSE06 at those structures), and two by over 75%. We found no measured barrier or rate that is known to be this defect's, so these values are unchecked. Models of films' anneals and transistors' drift that were built on like calculations have missed their tests against measurements."}], "members": [{"member": "In₂O₃, in cells of 150 atoms, cooled at 30 K/ps", "note": "Over 20 of 24 sites, with a standard error of about 0.55.", "r²SCAN": 8.0, "HSE06": 8.2, "DD-PBE0": 8.2, "HISS": 8.1, "HSE06, relaxed": 8.2}, {"member": "In₂O₃, in cells of 180 atoms, cooled at 30 K/ps", "note": "Over 25 of 28 sites, with a standard error of about 0.44.", "r²SCAN": 8.6, "HSE06": 8.4, "DD-PBE0": 8.4, "HISS": 8.0, "HSE06, relaxed": 8.4}], "agreement": {"margin": 0.78, "all methods": {"on_each_member's_sign": {"agree": 2, "disagree": 0}, "on_each_pair's_order": {"agree": 0, "disagree": 0, "too_close_to_tell": 1}}, "HSE06 against r²SCAN": {"on_each_member's_sign": {"agree": 2, "disagree": 0}, "on_each_pair's_order": {"agree": 0, "disagree": 0, "too_close_to_tell": 1}, "mean_difference": 0.0, "mean_absolute_difference_as_percent_of_the_mean_size": 2.4, "mean_absolute_difference_in_changes_between_members_as_percent_of_their_mean_size": null}, "DD-PBE0 against r²SCAN": {"on_each_member's_sign": {"agree": 2, "disagree": 0}, "on_each_pair's_order": {"agree": 0, "disagree": 0, "too_close_to_tell": 1}, "mean_difference": 0.0, "mean_absolute_difference_as_percent_of_the_mean_size": 2.4, "mean_absolute_difference_in_changes_between_members_as_percent_of_their_mean_size": null}, "HISS against r²SCAN": {"on_each_member's_sign": {"agree": 2, "disagree": 0}, "on_each_pair's_order": {"agree": 0, "disagree": 0, "too_close_to_tell": 1}, "mean_difference": -0.25, "mean_absolute_difference_as_percent_of_the_mean_size": 4.2, "mean_absolute_difference_in_changes_between_members_as_percent_of_their_mean_size": null}, "HSE06, relaxed against r²SCAN": {"on_each_member's_sign": {"agree": 2, "disagree": 0}, "on_each_pair's_order": {"agree": 0, "disagree": 0, "too_close_to_tell": 1}, "mean_difference": 0.0, "mean_absolute_difference_as_percent_of_the_mean_size": 2.4, "mean_absolute_difference_in_changes_between_members_as_percent_of_their_mean_size": null}}}]}